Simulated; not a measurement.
{"material": "amorphous Si₇₆La₁₈Al₆ oxynitride with 59% N", "family": "silicate glasses and oxynitrides", "design": {"base": "Si", "second": "La", "second_percent": 18, "third": "Al", "third_percent": 6, "fourth": null, "fourth_percent": 0, "nitrogen": 59}, "nominal_atomic_percent": {"Al": 2.45, "La": 7.34, "N": 34.94, "O": 24.28, "Si": 31.0}, "method": "One cell of this glass, which learned potentials quenched from the melt and DFT then relaxed. One cell's values scatter about the glass's. Springs kept the hot anions from pairing. So fast a quench leaves more disorder than a real glass has, and the composition may really crystallise or unmix. VASP then calculated the cells in r²SCAN+rVV10 at one k-point, without spin. A cell counts as relaxed if no force is over 0.15 eV/Å. A learned potential proposes how the ions follow a strain or a field, and directions in which it slides are pinned. That can leave one cell's modulus a fifth too high. The moduli are Voigt's averages, an upper bound. Neighbours are counted within 1.32 times the cation's usual distance to its three nearest anions, and their means are over the cations. The mean bond length averages each kind of bond's median. The formation energy is from the elements' crystals and molecules, whose runs had their own cutoff and k-meshes, with no correction. ε∞ and the Born charges are plain r²SCAN's. The spectrum is VASP's r²SCAN+U, with a U of 3 eV on La's 4f shell, in Dudarev's form. It is of independent electrons on a 2×2×2 mesh, with the empty bands raised by HSE06's shift from r²SCAN+U's levels. Tauc's line is fitted where α is 30,000 to 200,000 per cm, and no gap is given where it ends well below the cells' lowest transitions. The index is at 633 nm, from ε∞ in a finite field, with that spectrum's dispersion.", "check_against_measurements": {"summary": "Against measurements on dense films and bulk glasses of oxides and oxynitrides, this method's mean error, and its root-mean-square error in a change, were: density 1% low and 5% (45 cases); Young's modulus 18% low and 21% (29 cases); index 1% high and 3% (34 cases); dielectric constant κ 3% low and 37% (76 cases); Tauc gap 13% low and 23% (31 cases, and 1 with no value). Over amorphous materials of all sorts, they were 1% high and 2% for 50 bond lengths, and 1% high and 13% for 53 coordination numbers. No formation energy or thermal conductivity was compared. Those cases had no U on La, so the Tauc gap and the index with it haven't been compared with measurements.", "properties": {"density": {"bar": "met", "least_change_taken_as_resolved": "12%"}, "Young's modulus": {"bar": "missed, with an error in a change of 21% (23% among films), against a bar of 11% and 64% for predicting no change", "least_change_taken_as_resolved": "26%"}, "refractive index": {"bar": "missed, with an error in a change of 4.1% among films, against a bar of 3.5% and 19% for predicting no change", "least_change_taken_as_resolved": "7%"}, "dielectric constant κ": {"bar": "missed, with an error in a change of 37% (45% among films), against a bar of 15% and 90% for predicting no change", "least_change_taken_as_resolved": "45%"}, "Tauc gap": {"bar": "missed, with an error in a change of 23%, against a bar of 9% and 39% for predicting no change", "least_change_taken_as_resolved": "26%"}, "mean bond length": {"bar": "missed, with an error in a change of 2.7% among films, against a bar of 2% and 22% for predicting no change", "least_change_taken_as_resolved": "4%"}, "mean coordination number": {"bar": "missed, with an error in a change of 13% (15% among films), against a bar of 10% and 69% for predicting no change", "least_change_taken_as_resolved": "17%"}}}, "atoms_in_the_cell": {"Al": 3, "La": 7, "N": 36, "O": 25, "Si": 32}, "density_g_per_cm3": 3.472, "youngs_modulus_gpa": 109.478, "mean_coordination": 4.31, "mean_bond_length_angstrom": 1.894, "formation_energy_ev_per_atom": -1.929, "static_dielectric_constant": 10.462, "refractive_index": 1.902, "tauc_gap_ev": 4.353, "bulk_modulus_gpa": 91.26, "shear_modulus_gpa": 42.105, "electronic_dielectric_constant": 3.513, "hse06_gap_between_levels_at_gamma_ev": 4.14, "failures": [], "structure_from_the_learned_potential": {"cubic_cell_side_angstrom": 11.088, "positions_angstrom": {"Al": [[9.232, 4.715, 3.565], [10.682, 3.166, 9.156], [8.64, 1.635, 8.024]], "La": [[6.41, 5.291, 6.929], [9.832, 8.593, 7.009], [0.007, 5.798, 0.39], [3.01, 4.82, 5.015], [7.225, 9.062, 3.755], [10.851, 2.113, 5.958], [3.295, 2.944, 9.985]], "N": [[9.971, 6.037, 6.781], [9.371, 3.342, 7.863], [8.997, 7.873, 10.456], [3.056, 9.308, 7.349], [5.05, 1.255, 10.834], [4.635, 4.498, 0.468], [3.156, 7.986, 4.797], [2.039, 0.728, 6.189], [6.017, 0.259, 6.279], [8.881, 0.823, 1.067], [5.491, 4.297, 4.565], [0.983, 2.109, 8.413], [3.885, 6.377, 6.806], [4.325, 1.862, 4.936], [2.721, 10.553, 3.95], [1.212, 7.786, 0.292], [5.352, 10.415, 8.725], [3.622, 6.643, 0.222], [9.292, 3.624, 2.075], [1.935, 4.294, 1.417], [0.44, 1.771, 1.911], [2.836, 1.691, 1.222], [7.526, 1.109, 9.436], [0.337, 10.27, 8.029], [3.497, 5.93, 2.95], [8.789, 0.998, 6.312], [9.709, 2.842, 10.779], [3.968, 2.268, 7.676], [0.821, 8.407, 3.094], [5.765, 7.127, 3.952], [2.593, 0.326, 8.963], [7.983, 5.806, 8.638], [5.285, 2.562, 2.286], [0.776, 9.218, 5.674], [2.012, 10.208, 1.415], [10.686, 5.924, 3.975]], "O": [[4.83, 5.621, 9.038], [0.662, 0.518, 10.714], [6.448, 2.635, 6.654], [10.715, 4.979, 9.277], [4.041, 8.628, 2.402], [2.535, 4.533, 8.566], [9.789, 7.275, 1.952], [2.115, 2.395, 3.815], [0.949, 4.349, 5.915], [9.914, 0.888, 9.2], [5.394, 8.625, 6.519], [3.443, 9.114, 10.152], [9.761, 3.833, 4.99], [6.569, 5.023, 2.188], [10.443, 9.549, 1.091], [4.696, 11.027, 2.139], [2.399, 7.065, 9.019], [6.967, 1.852, 4.247], [8.681, 5.419, 0.141], [9.338, 8.364, 4.395], [7.059, 3.385, 0.286], [7.688, 9.39, 7.216], [7.853, 5.538, 4.305], [7.854, 9.003, 1.726], [6.446, 6.656, 10.771]], "Si": [[3.285, 5.9, 8.316], [5.023, 1.704, 6.537], [8.582, 3.87, 0.529], [4.544, 1.332, 1.324], [7.292, 1.365, 5.776], [5.534, 2.685, 3.985], [3.83, 8.068, 6.394], [7.999, 6.569, 10.173], [6.184, 9.914, 7.221], [5.908, 3.825, 1.337], [0.835, 8.945, 1.442], [5.02, 5.943, 10.644], [2.827, 1.028, 4.661], [5.999, 0.544, 9.727], [3.605, 10.048, 8.834], [1.546, 10.077, 6.871], [2.476, 1.47, 7.691], [2.616, 7.751, 10.495], [0.651, 0.44, 9.094], [4.145, 7.39, 3.48], [10.683, 5.184, 5.526], [10.433, 7.532, 3.491], [3.306, 5.365, 1.403], [9.161, 8.521, 0.902], [1.785, 9.028, 4.385], [9.919, 2.089, 1.46], [1.447, 0.646, 1.0], [8.883, 1.2, 10.543], [1.832, 2.773, 2.171], [9.476, 5.092, 8.102], [6.339, 5.542, 3.725], [3.391, 10.105, 2.434]]}}, "structure_relaxed_by_dft": {"cubic_cell_side_angstrom": 11.095, "positions_angstrom": {"Al": [[9.233, 4.723, 3.575], [10.69, 3.168, 9.154], [8.641, 1.653, 8.017]], "La": [[6.446, 5.251, 6.943], [9.852, 8.604, 7.052], [0.012, 5.82, 0.384], [3.004, 4.858, 5.03], [7.236, 9.018, 3.832], [10.877, 2.096, 5.944], [3.267, 2.964, 10.006]], "N": [[10.006, 6.049, 6.791], [9.368, 3.36, 7.868], [8.98, 7.897, 10.49], [3.067, 9.31, 7.356], [5.042, 1.282, 10.819], [4.634, 4.492, 0.484], [3.152, 7.981, 4.804], [2.046, 0.729, 6.191], [6.042, 0.258, 6.284], [8.901, 0.833, 1.052], [5.481, 4.29, 4.578], [0.998, 2.124, 8.423], [3.901, 6.385, 6.82], [4.339, 1.836, 4.934], [2.715, 10.56, 3.941], [1.195, 7.809, 0.275], [5.364, 10.415, 8.728], [3.606, 6.633, 0.213], [9.301, 3.635, 2.084], [1.92, 4.289, 1.377], [0.442, 1.778, 1.907], [2.841, 1.691, 1.228], [7.538, 1.117, 9.437], [0.344, 10.286, 8.036], [3.456, 5.924, 2.945], [8.817, 1.004, 6.312], [9.718, 2.868, 10.794], [3.98, 2.279, 7.671], [0.818, 8.42, 3.097], [5.738, 7.11, 3.934], [2.607, 0.332, 8.959], [8.007, 5.826, 8.652], [5.287, 2.547, 2.288], [0.784, 9.224, 5.69], [2.006, 10.217, 1.4], [10.698, 5.921, 3.983]], "O": [[4.82, 5.587, 9.061], [0.673, 0.557, 10.711], [6.467, 2.631, 6.661], [10.727, 4.989, 9.286], [3.988, 8.613, 2.396], [2.529, 4.523, 8.542], [9.799, 7.282, 1.964], [2.126, 2.402, 3.817], [0.957, 4.329, 5.911], [9.933, 0.928, 9.188], [5.402, 8.646, 6.491], [3.452, 9.113, 10.157], [9.763, 3.837, 5.004], [6.575, 4.999, 2.207], [10.437, 9.564, 1.104], [4.69, 11.015, 2.111], [2.402, 7.057, 9.028], [6.985, 1.873, 4.252], [8.692, 5.441, 0.143], [9.367, 8.348, 4.434], [7.067, 3.402, 0.274], [7.697, 9.377, 7.214], [7.852, 5.554, 4.319], [7.855, 9.008, 1.783], [6.439, 6.654, 10.77]], "Si": [[3.291, 5.895, 8.319], [5.033, 1.695, 6.537], [8.586, 3.895, 0.543], [4.551, 1.324, 1.312], [7.315, 1.357, 5.772], [5.536, 2.678, 3.988], [3.839, 8.071, 6.395], [7.999, 6.586, 10.189], [6.192, 9.92, 7.22], [5.911, 3.808, 1.339], [0.825, 8.96, 1.44], [5.015, 5.934, 10.664], [2.837, 1.023, 4.663], [6.003, 0.556, 9.724], [3.616, 10.054, 8.838], [1.558, 10.087, 6.882], [2.486, 1.479, 7.694], [2.612, 7.757, 10.503], [0.647, 0.458, 9.091], [4.12, 7.381, 3.474], [10.698, 5.183, 5.533], [10.455, 7.529, 3.503], [3.291, 5.362, 1.396], [9.151, 8.537, 0.933], [1.785, 9.034, 4.392], [9.931, 2.102, 1.45], [1.448, 0.647, 0.999], [8.894, 1.221, 10.539], [1.836, 2.777, 2.17], [9.494, 5.106, 8.104], [6.329, 5.534, 3.738], [3.38, 10.107, 2.422]]}}, "run_times": ["melt and quench on the learned potential PET-MAD-S 1.6, 6 runs (98 to 103 atoms): 7,058 to 8,125 s each on 4 vCPUs (AMD EPYC).", "r²SCAN+rVV10 relaxation in VASP, 6 runs (98 to 103 atoms): 341 to 560 s each on 16 vCPUs (AMD EPYC, Intel Xeon).", "r²SCAN response to a field in VASP, 4 runs (98 to 103 atoms): 976 to 1,289 s each on 16 vCPUs (Intel Xeon).", "r²SCAN+rVV10 force constants in VASP, 4 runs (98 to 103 atoms): 573 to 788 s each on 16 vCPUs (AMD EPYC, Intel Xeon).", "r²SCAN+rVV10 elastic constants in VASP, 6 runs (98 to 103 atoms): 808 to 1,417 s each on 16 vCPUs (AMD EPYC, Intel Xeon).", "HSE06 levels in VASP, 4 runs (98 to 103 atoms): 156 to 310 s each on 16 vCPUs (AMD EPYC, Intel Xeon).", "r²SCAN+U levels in VASP, 4 runs (98 to 103 atoms): 182 to 245 s each on 4 vCPUs (AMD EPYC, Intel Xeon).", "r²SCAN+U optical spectrum in VASP, 4 runs (98 to 103 atoms): 582 to 702 s each on 16 vCPUs (AMD EPYC, Intel Xeon)."]}